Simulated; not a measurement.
{"formula": "Hf4PtN2", "space_group": "Cmcm", "property": "Bader charges", "method": {"name": "r²SCAN, with Bader's analysis of the density", "program": "our DFT code", "known_error": "In our tests on over 100 crystals, our DFT code's and VASP's mean charges of an element differed by 0.01 e in the median, and by about 0.3 e at most, in perchlorates, where our DFT code's match a calculation with all the electrons."}, "notes": ["Sites are numbered by element in the order of the structure's list, and are given only where an element's atoms differ by 0.05 e or more.", "A Bader charge is not an oxidation state: in a salt it's usually smaller, and in an alloy it also counts how the atoms share the space.", "Our own script averages the atoms' charges, and gives any maximum of the density on a bond between two like atoms of a non-metal or metalloid to those atoms.", "Electrons between the atoms, as in an electride, count as an atom's unless the density has a maximum there.", "The values leave out spin–orbit coupling."], "values": {"mean_charges_e": {"Hf": 1.64, "Pt": -2.53, "N": -2.01}, "charges_of_unlike_sites_e": {"Hf1": 1.84, "Hf2": 1.33, "Hf3": 1.69}, "mean_basin_volumes_Å3": {"Hf": 13.6, "Pt": 26.7, "N": 12.7}}, "structure": {"cell": {"a": 3.307, "b": 11.055, "c": 11.623}, "sites": [["Hf", "4a", 0, 0, 0], ["Hf", "4c", 0, 0.4215, 0.25], ["Hf", "8f", 0, 0.2649, 0.6076], ["Pt", "4c", 0, 0.1106, 0.25], ["N", "8f", 0, 0.3666, 0.0594]], "relaxed_in": "r²SCAN", "starting_structure": "a calculated one from the Alexandria database"}, "ground_state": {"method": "r²SCAN", "program": "our DFT code", "energy_above_hull_meV_per_atom": 34, "magnetic_order": "none"}, "run_times": {"this_property": ["Our DFT code, r²SCAN single point with Bader charges (14 atoms, 450 k-points): 21 s on 16 vCPUs (Intel Xeon)."]}}